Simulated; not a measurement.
{"series": "Wet etching by water, with 3 further water molecules: Si(GeH₃)–GeH₃, with H or F on the centre", "what_changes": "the number of F groups on the centre", "about": "These values are gathered from the members' own records, and the series may have further members that aren't given here. A pair of members is compared in the methods that have both. The methods disagree on it if two put it in opposite orders, each by more than any stated margin, and it's otherwise too close to tell if one is within that margin. Signs are counted likewise. A percentage is null where the mean size is within the margin. Agreement between methods doesn't show that they're right.", "quantities": [{"quantity": "the free-energy barrier at 25 °C, in kJ/mol, as the largest rise from the separate reactants, their complex or an intermediate", "methods_and_checks": ["Each cluster is a free molecule, whose name gives the bond that breaks after a dash, or as atoms 1 and 2 of its SMILES, and one step's rate isn't a film's etch rate. The functionals' values are def2-TZVPD single points by PySCF 2.15.1, in SMD water unless another continuum is named, on B3LYP-D4's structures, which a learned potential proposed, and with B3LYP-D4's vibrations. Any CCSD(T) is Psi4 1.11's DLPNO, with MP2's correction to the basis limit and ωB97M-V's solvation. The separate reactants are the cluster alone, and the etchant with its waters, each at 1 mol/L but for water, which is pure. Every method's barrier is along the path whose top is the lowest found by ωB97M-V, though it may start from a minimum beside that path, and every method's highest free energy is on that same path, which needn't be the lowest by the other methods. These calculations missed their check against measurements. ωB97M-V's barriers are 13 kJ/mol (17%) off on average for molecules in water, and order 49 of 53 clearly different pairs rightly, but its differences are about as far off as the measured ones are large. Against films' etch rates it's 27 kJ/mol (30%) off for Si, Ge and their compounds, and 44 (54%) too low for metals' oxides. It orders only 24 of 35 clear pairs of films rightly, and wrongly makes nitride faster than silica in dilute HF, and Ge slower than Si in H₂O₂."], "members": [{"member": "SiH₂(GeH₃)–GeH₃", "note": "Associative.", "ωB97M-V": 115.2, "PBE0-D3(BJ)": 113.0, "r²SCAN-D4": 108.4, "LC-ωPBE-D3(BJ)": 126.6, "CCSD(T)": 131.0, "ωB97M-V in C-PCM": 130.0}, {"member": "SiH(GeH₃)F–GeH₃", "note": "Associative.", "ωB97M-V": 72.0, "PBE0-D3(BJ)": 72.9, "r²SCAN-D4": 68.7, "LC-ωPBE-D3(BJ)": 88.6, "ωB97M-V in C-PCM": 87.0}, {"member": "Si(GeH₃)F₂–GeH₃", "note": "Associative.", "ωB97M-V": 62.0, "PBE0-D3(BJ)": 61.9, "r²SCAN-D4": 56.5, "LC-ωPBE-D3(BJ)": 77.5, "ωB97M-V in C-PCM": 78.2}], "agreement": {"margin": 4.0, "all methods": {"on_each_member's_sign": {"agree": 3, "disagree": 0}, "on_each_pair's_order": {"agree": 3, "disagree": 0}}, "PBE0-D3(BJ) against ωB97M-V": {"on_each_member's_sign": {"agree": 3, "disagree": 0}, "on_each_pair's_order": {"agree": 3, "disagree": 0}, "mean_difference": -0.467, "mean_absolute_difference_as_percent_of_the_mean_size": 1.3, "mean_absolute_difference_in_changes_between_members_as_percent_of_their_mean_size": 5.8}, "r²SCAN-D4 against ωB97M-V": {"on_each_member's_sign": {"agree": 3, "disagree": 0}, "on_each_pair's_order": {"agree": 3, "disagree": 0}, "mean_difference": -5.2, "mean_absolute_difference_as_percent_of_the_mean_size": 6.3, "mean_absolute_difference_in_changes_between_members_as_percent_of_their_mean_size": 6.6}, "LC-ωPBE-D3(BJ) against ωB97M-V": {"on_each_member's_sign": {"agree": 3, "disagree": 0}, "on_each_pair's_order": {"agree": 3, "disagree": 0}, "mean_difference": 14.5, "mean_absolute_difference_as_percent_of_the_mean_size": 17.5, "mean_absolute_difference_in_changes_between_members_as_percent_of_their_mean_size": 9.8}, "ωB97M-V in C-PCM against ωB97M-V": {"on_each_member's_sign": {"agree": 3, "disagree": 0}, "on_each_pair's_order": {"agree": 3, "disagree": 0}, "mean_difference": 15.3, "mean_absolute_difference_as_percent_of_the_mean_size": 18.5, "mean_absolute_difference_in_changes_between_members_as_percent_of_their_mean_size": 2.6}}}, {"quantity": "the path's highest free energy above the separate reactants at 25 °C, in kJ/mol", "methods_and_checks": ["Each cluster is a free molecule, whose name gives the bond that breaks after a dash, or as atoms 1 and 2 of its SMILES, and one step's rate isn't a film's etch rate. The functionals' values are def2-TZVPD single points by PySCF 2.15.1, in SMD water unless another continuum is named, on B3LYP-D4's structures, which a learned potential proposed, and with B3LYP-D4's vibrations. Any CCSD(T) is Psi4 1.11's DLPNO, with MP2's correction to the basis limit and ωB97M-V's solvation. The separate reactants are the cluster alone, and the etchant with its waters, each at 1 mol/L but for water, which is pure. Every method's barrier is along the path whose top is the lowest found by ωB97M-V, though it may start from a minimum beside that path, and every method's highest free energy is on that same path, which needn't be the lowest by the other methods. These calculations missed their check against measurements. ωB97M-V's barriers are 13 kJ/mol (17%) off on average for molecules in water, and order 49 of 53 clearly different pairs rightly, but its differences are about as far off as the measured ones are large. Against films' etch rates it's 27 kJ/mol (30%) off for Si, Ge and their compounds, and 44 (54%) too low for metals' oxides. It orders only 24 of 35 clear pairs of films rightly, and wrongly makes nitride faster than silica in dilute HF, and Ge slower than Si in H₂O₂."], "members": [{"member": "SiH₂(GeH₃)–GeH₃", "ωB97M-V": 115.2, "PBE0-D3(BJ)": 113.0, "r²SCAN-D4": 108.4, "LC-ωPBE-D3(BJ)": 126.6, "CCSD(T)": 131.0, "ωB97M-V in C-PCM": 130.0}, {"member": "SiH(GeH₃)F–GeH₃", "ωB97M-V": 72.0, "PBE0-D3(BJ)": 72.9, "r²SCAN-D4": 68.7, "LC-ωPBE-D3(BJ)": 88.6, "ωB97M-V in C-PCM": 87.0}, {"member": "Si(GeH₃)F₂–GeH₃", "ωB97M-V": 62.0, "PBE0-D3(BJ)": 61.9, "r²SCAN-D4": 56.5, "LC-ωPBE-D3(BJ)": 77.5, "ωB97M-V in C-PCM": 78.2}], "agreement": {"margin": 4.0, "all methods": {"on_each_member's_sign": {"agree": 3, "disagree": 0}, "on_each_pair's_order": {"agree": 3, "disagree": 0}}, "PBE0-D3(BJ) against ωB97M-V": {"on_each_member's_sign": {"agree": 3, "disagree": 0}, "on_each_pair's_order": {"agree": 3, "disagree": 0}, "mean_difference": -0.467, "mean_absolute_difference_as_percent_of_the_mean_size": 1.3, "mean_absolute_difference_in_changes_between_members_as_percent_of_their_mean_size": 5.8}, "r²SCAN-D4 against ωB97M-V": {"on_each_member's_sign": {"agree": 3, "disagree": 0}, "on_each_pair's_order": {"agree": 3, "disagree": 0}, "mean_difference": -5.2, "mean_absolute_difference_as_percent_of_the_mean_size": 6.3, "mean_absolute_difference_in_changes_between_members_as_percent_of_their_mean_size": 6.6}, "LC-ωPBE-D3(BJ) against ωB97M-V": {"on_each_member's_sign": {"agree": 3, "disagree": 0}, "on_each_pair's_order": {"agree": 3, "disagree": 0}, "mean_difference": 14.5, "mean_absolute_difference_as_percent_of_the_mean_size": 17.5, "mean_absolute_difference_in_changes_between_members_as_percent_of_their_mean_size": 9.8}, "ωB97M-V in C-PCM against ωB97M-V": {"on_each_member's_sign": {"agree": 3, "disagree": 0}, "on_each_pair's_order": {"agree": 3, "disagree": 0}, "mean_difference": 15.3, "mean_absolute_difference_as_percent_of_the_mean_size": 18.5, "mean_absolute_difference_in_changes_between_members_as_percent_of_their_mean_size": 2.6}}}, {"quantity": "the free energy of the whole reaction with the neutral reagent, between separate molecules with no explicit water at 25 °C, in kJ/mol", "methods_and_checks": ["Each cluster is a free molecule, whose name gives the bond that breaks after a dash, or as atoms 1 and 2 of its SMILES, and one step's rate isn't a film's etch rate. The functionals' values are def2-TZVPD single points by PySCF 2.15.1, in SMD water unless another continuum is named, on B3LYP-D4's structures, which a learned potential proposed, and with B3LYP-D4's vibrations. Any CCSD(T) is Psi4 1.11's DLPNO, with MP2's correction to the basis limit and ωB97M-V's solvation. The separate reactants are the cluster alone, and the etchant with its waters, each at 1 mol/L but for water, which is pure.", "Against eight measured equilibria, ωB97M-V's net reactions are 28 kJ/mol (109%) too favourable for the four in which HF replaces a borate's OH, and 6 (47%) off on average for the rest."], "members": [{"member": "SiH₂(GeH₃)–GeH₃", "ωB97M-V": -59.7, "PBE0-D3(BJ)": -43.1, "r²SCAN-D4": -55.2, "LC-ωPBE-D3(BJ)": -50.8, "CCSD(T)": -54.7, "ωB97M-V in C-PCM": -63.8}, {"member": "SiH(GeH₃)F–GeH₃", "ωB97M-V": -97.0, "PBE0-D3(BJ)": -80.4, "r²SCAN-D4": -93.3, "LC-ωPBE-D3(BJ)": -88.2, "CCSD(T)": -92.5, "ωB97M-V in C-PCM": -101.8}, {"member": "Si(GeH₃)F₂–GeH₃", "ωB97M-V": -113.8, "PBE0-D3(BJ)": -97.4, "r²SCAN-D4": -110.2, "LC-ωPBE-D3(BJ)": -105.5, "CCSD(T)": -110.0, "ωB97M-V in C-PCM": -119.4}], "agreement": {"margin": 4.0, "all methods": {"on_each_member's_sign": {"agree": 3, "disagree": 0}, "on_each_pair's_order": {"agree": 3, "disagree": 0}}, "PBE0-D3(BJ) against ωB97M-V": {"on_each_member's_sign": {"agree": 3, "disagree": 0}, "on_each_pair's_order": {"agree": 3, "disagree": 0}, "mean_difference": 16.5, "mean_absolute_difference_as_percent_of_the_mean_size": 18.3, "mean_absolute_difference_in_changes_between_members_as_percent_of_their_mean_size": 0.4}, "r²SCAN-D4 against ωB97M-V": {"on_each_member's_sign": {"agree": 3, "disagree": 0}, "on_each_pair's_order": {"agree": 3, "disagree": 0}, "mean_difference": 3.93, "mean_absolute_difference_as_percent_of_the_mean_size": 4.4, "mean_absolute_difference_in_changes_between_members_as_percent_of_their_mean_size": 1.7}, "LC-ωPBE-D3(BJ) against ωB97M-V": {"on_each_member's_sign": {"agree": 3, "disagree": 0}, "on_each_pair's_order": {"agree": 3, "disagree": 0}, "mean_difference": 8.67, "mean_absolute_difference_as_percent_of_the_mean_size": 9.6, "mean_absolute_difference_in_changes_between_members_as_percent_of_their_mean_size": 1.1}, "CCSD(T) against ωB97M-V": {"on_each_member's_sign": {"agree": 3, "disagree": 0}, "on_each_pair's_order": {"agree": 3, "disagree": 0}, "mean_difference": 4.43, "mean_absolute_difference_as_percent_of_the_mean_size": 4.9, "mean_absolute_difference_in_changes_between_members_as_percent_of_their_mean_size": 2.2}, "ωB97M-V in C-PCM against ωB97M-V": {"on_each_member's_sign": {"agree": 3, "disagree": 0}, "on_each_pair's_order": {"agree": 3, "disagree": 0}, "mean_difference": -4.83, "mean_absolute_difference_as_percent_of_the_mean_size": 5.4, "mean_absolute_difference_in_changes_between_members_as_percent_of_their_mean_size": 2.8}}}]}